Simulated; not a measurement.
{"formula": "Mg2FeB6", "space_group": "Pbam", "property": "electric field gradients and quadrupole couplings", "method": {"name": "r²SCAN", "program": "dft", "known_error": "In our tests on 74 crystals, none a known magnet or with a U, 83 quadrupole couplings lay typically 10% from the measured ones, but small ones can be far off, and in four salts with nearly degenerate d orbitals Fe's Mössbauer splittings were mostly 1.6 to 3 times too large."}, "notes": ["The gradients are for atoms at rest. Vzz is the tensor's principal value of largest size. A coupling is the size of eQVzz/h, for the isotope's tabulated quadrupole moment Q (Stone, IAEA, INDC(NDS)-0833, 2021). A site's number counts its element's sites in the structure's order.", "The gradients are those of the magnetic state, whose order, uneven filling of the orbitals or slight distortion can give a site a gradient or an asymmetry that the structure's symmetry forbids. Where it makes a site's atoms differ, the largest is given. An NQR line leaves out the hyperfine field of that order, which would split it.", "The remaining notes are on the crystal's structure and ground state.", "r²SCAN puts the magnetic metals Cr, Fe and Co too low in energy beside many of their compounds, so one that has been made can seem unstable, most of all where that element is among its competing phases.", "r²SCAN can give a metal moments that are too large, or that the real one lacks, and can choose the wrong order."], "caution": "Some of these results are doubtful; see the notes after them.", "structure": {"cell": {"a": 8.781, "b": 10.976, "c": 3.267}, "sites": [["Mg", "4g", 0.0572, 0.1325, 0], ["Mg", "4g", 0.1719, 0.4142, 0], ["Fe", "4g", 0.1422, 0.6806, 0], ["B", "4h", 0.0174, 0.2891, 0.5], ["B", "4h", 0.0556, 0.5658, 0.5], ["B", "4h", 0.0956, 0.9739, 0.5], ["B", "4h", 0.1314, 0.8172, 0.5], ["B", "4h", 0.2048, 0.238, 0.5], ["B", "4h", 0.2469, 0.081, 0.5]], "relaxed_in": "r²SCAN", "starting_structure": "a calculated one from the Open Quantum Materials Database"}, "values": {"sites": {"Mg1": {"Vzz_1e21_V_per_m2": -0.22, "asymmetry": 0.51, "isotope": "25Mg", "quadrupole_coupling_size_MHz": 1.05, "highest_NQR_line_MHz": 0.3}, "Mg2": {"Vzz_1e21_V_per_m2": -0.46, "asymmetry": 0.45, "isotope": "25Mg", "quadrupole_coupling_size_MHz": 2.2, "highest_NQR_line_MHz": 0.637}, "Fe": {"Vzz_1e21_V_per_m2": 3.52, "asymmetry": 0.3}, "B1": {"Vzz_1e21_V_per_m2": 0.98, "asymmetry": 0.87, "Vzz_axis": "along c", "isotope": "11B", "quadrupole_coupling_size_MHz": 0.966, "highest_NQR_line_MHz": 0.541}, "B2": {"Vzz_1e21_V_per_m2": 1.17, "asymmetry": 0.68, "Vzz_axis": "along c", "isotope": "11B", "quadrupole_coupling_size_MHz": 1.15, "highest_NQR_line_MHz": 0.618}, "B3": {"Vzz_1e21_V_per_m2": 2.18, "asymmetry": 0.21, "Vzz_axis": "along c", "isotope": "11B", "quadrupole_coupling_size_MHz": 2.14, "highest_NQR_line_MHz": 1.08}, "B4": {"Vzz_1e21_V_per_m2": 1.17, "asymmetry": 0.74, "Vzz_axis": "along c", "isotope": "11B", "quadrupole_coupling_size_MHz": 1.15, "highest_NQR_line_MHz": 0.627}, "B5": {"Vzz_1e21_V_per_m2": 1.25, "asymmetry": 0.6, "Vzz_axis": "along c", "isotope": "11B", "quadrupole_coupling_size_MHz": 1.23, "highest_NQR_line_MHz": 0.65}, "B6": {"Vzz_1e21_V_per_m2": 0.89, "asymmetry": 0.82, "Vzz_axis": "along c", "isotope": "11B", "quadrupole_coupling_size_MHz": 0.871, "highest_NQR_line_MHz": 0.481}}}, "ground_state": {"method": "r²SCAN", "program": "dft", "energy_above_hull_meV_per_atom": 1, "magnetic_order": "antiferromagnetic"}, "notes_on_the_results": {"notes": ["By Löwdin's projections, B3's p orbital along the axis of Vzz holds 0.83 electrons, and the two across it 1.00 each on average; B4's p orbital along the axis of Vzz holds 0.93 electrons, and the two across it 0.94 each on average; B5's p orbital along the axis of Vzz holds 0.93 electrons, and the two across it 0.96 each on average. These counts move charge from anions to cations, so they compare only between sites with like neighbours, and to about 0.03 electron. In our tests an imbalance of under 0.2 electron followed the gradient poorly.", "At Mg1, Mg2 and Fe, a coarser mesh of k-points may change the gradient by up to a quarter, or by 0.04 × 10²¹ V/m² where it is small.", "Where the asymmetry is near 1, Vzz's sign and axis say little."]}, "run_times": {"this_property": ["r²SCAN single point with electric field gradients, 2 runs (36 atoms, spin-polarised): 2.0 min (168 k-points) and 3.5 min (320 k-points) on 16 vCPUs (Intel Xeon).", "r²SCAN single point (36 atoms, 264 k-points, spin-polarised): 3.5 min on 16 vCPUs (Intel Xeon).", "Together these used 2.4 vCPU-hours."]}}